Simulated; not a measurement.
{"formula": "CeBiFe2O6", "space_group": "Pc", "property": "band gap", "method": {"name": "HSE06, without phonons or spin–orbit coupling", "program": "dft", "known_error": "In our tests on 44 magnetic insulators of 3d metals, HSE06 missed the measured gap, mostly an edge of absorption, by 0.7 eV on average, and was usually too wide."}, "notes": ["The least direct gap is taken within one spin.", "Spin–orbit coupling, which is left out, may narrow this gap.", "In our tests on 266 insulators with bismuth, it took 0.45 eV off the gap in the median, and up to 1.7.", "Coordinates of k are in the reciprocal axes of the conventional cell.", "The remaining notes are on the crystal's structure and ground state.", "r²SCAN+U can choose the wrong magnetic order, or give one to a crystal that really has none."], "caution": "The crystal's structure or ground state is in some doubt; see the notes after the results.", "values": {"band_gap_eV": 2.21, "gap_type": "between opposite spins", "valence_top_at": "zone-boundary point k = (0, 0.5, 0)", "conduction_bottom_at": "zone-boundary point k = (0.5, 0, 0)", "least_direct_gap_eV": 2.3, "least_direct_gap_at": "Γ", "band_gap_with_spin_orbit_eV": null, "sizes_of_the_largest_moments_within_atomic_spheres_μB": {"Fe": 3.97, "Ce": 0.93}}, "structure": {"cell": {"a": 5.468, "b": 5.642, "c": 9.557, "beta": 124.72}, "sites": [["Ce", "2a", 0, 0.2061, 0], ["Bi", "2a", 0.4951, 0.303, 0.485], ["Fe", "2a", 0.2615, 0.2472, 0.7515], ["Fe", "2a", 0.7628, 0.2485, 0.2515], ["O", "2a", 0.051, 0.4405, 0.2266], ["O", "2a", 0.1063, 0.2252, 0.5044], ["O", "2a", 0.4389, 0.2764, 0.0048], ["O", "2a", 0.5153, 0.0442, 0.2994], ["O", "2a", 0.6088, 0.4596, 0.8011], ["O", "2a", 0.9295, 0.0461, 0.7114]], "relaxed_in": "r²SCAN+U (U = 1 eV on Ce and 2.5 eV on Fe)", "starting_structure": "a calculated one from the Alexandria database"}, "ground_state": {"method": "r²SCAN+U", "program": "dft", "energy_above_hull_meV_per_atom": 40, "band_gap_eV": 0.69, "band_gap_with_spin_orbit_eV": 0.52, "magnetic_order": "ferrimagnetic"}, "notes_on_the_results": {"notes": ["The valence top is in the majority spin, and the conduction bottom in the other.", "HSE06 with spin–orbit coupling isn't set up here for magnets. The change that the coupling makes in r²SCAN+U would leave a gap of 2.04 eV, but what it does to this partly filled shell there needn't hold in HSE06.", "The remaining notes are on the crystal's structure and ground state.", "The crystal's relaxation moved far from the starting structure.", "The crystal's relaxation began in space group P2_1/c with 20 atoms in the primitive cell, and didn't keep that symmetry."]}, "run_times": {"this_property": ["HSE06 single point with band energies (20 atoms, 36 k-points, bands at 8 k-points, spin-polarised): 25 min on 16 vCPUs (Intel Xeon)."]}}